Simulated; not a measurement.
{"formula": "Li8N2Se", "space_group": "I4_1md", "property": "point defect", "of": {"defect": "N on Se's site"}, "method": {"name": "r²SCAN supercell at one k-point, searched from several starting structures in PBEsol, corrected for its size, and set against HSE06's band edges", "program": "VASP 6.6.1, with our DFT code for the band edges and the permittivity, and pydefect 0.10.1 for the correction"}, "notes": ["Charges from +1 to −1 were calculated, in a supercell of 88 atoms whose images lie 9.9 Å apart. There, at one mean-value k-point, away from Γ, VASP relaxed eight defect structures with PBEsol, and then, with r²SCAN, the best at each charge that the defect held. A relaxation stops, often at its first step in the second functional, once it is predicted to gain under 4 meV more in the first or 8 meV in the second, and that gain is counted. One that runs out of steps may have up to 50 meV left. The size correction (after Kumagai and Oba) uses a static permittivity of 18.5 to 18.6 by axis.", "Only the nearest neighbours are listed, so longer bonds may be left out.", "The remaining notes are on the crystal's structure and ground state.", "The gap in r²SCAN is typically 20 to 30% too narrow, by our tests."], "caution": "Some of these results are doubtful; see the notes after them.", "structure": {"cell": {"a": 7.02, "c": 9.897}, "sites": [["Li", "4a", 0, 0, 0], ["Li", "4a", 0, 0, 0.4229], ["Li", "8b", 0, 0.1533, 0.1935], ["Li", "16c", 0.1881, 0.2353, 0.5584], ["N", "8b", 0, 0.2685, 0.3841], ["Se", "4a", 0, 0, 0.7349]], "relaxed_in": "r²SCAN", "starting_structure": "a calculated one from the Materials Project"}, "values": {"stable_charges": null, "transition_levels": null, "formation_energy_with_fermi_level_at_valence_band_top_eV": null, "formation_energy_with_fermi_level_in_mid_gap_eV": null}, "ground_state": {"method": "r²SCAN", "program": "our DFT code", "energy_above_hull_meV_per_atom": 0, "magnetic_order": "none"}, "notes_on_the_results": {"notes": ["The band edges are HSE06's, by our DFT code, 3.0 eV apart. Aligned by the mean electrostatic potential, HSE06's valence-band top lies 0.59 eV below r²SCAN's, and its conduction-band bottom 0.12 eV below r²SCAN's, whose gap is 2.53 eV with the supercell's settings. Unless it is said below, a deep level stays put while those edges move, so its depth changes by that edge's shift.", "The defect's levels aren't settled, since at a charge of +1 the whole cell rearranged. Started from the same rearrangement, the perfect supercell gains nothing that matters in PBEsol, so the rearrangement is the defect's own, and reaches too far for this cell.", "The study goes on without counting those runs of the defect, so none of the numbers below is settled. That leaves no calculated state at a charge of +1, though one there may be stable. It may lie far lower, so any formation energy below may be far too high, and any charge beyond those that were calculated is a guess. As the Fermi level rises through the gap, the defect's charge goes from 0 to −1. (0/−1) lies 0.81 eV above the valence-band top and 2.19 eV below the conduction-band bottom: its hole traps itself on a single N (one with 8 Li neighbours). That comes from the closed shell's own orbital, counted from the band edge, which avoids the self-interaction that spreads such a carrier. This level moves with that edge, so HSE06's shift is no part of its depth. In our tests a carrier that spreads this far over its neighbours came out 0.2 to 0.3 eV too deep in a cell of the usual size.", "At a charge of −1, it has 8 Li at 1.90 to 2.66 Å, where Se had 12 Li at 2.62 to 3.19 Å (of which 4 Li are now 3.48 to 3.85 Å away), and lies 0.6 Å off the site, and one Li atom has moved 1.5 Å towards the defect's site. At a charge of 0 the defect has the trapped hole. 47% of its orbital is on one N, with 7% on another N nearby. The first N's 8 bonds to Li, of 1.94 to 2.10 Å, lengthen by between 0.01 and 0.08 Å.", "Formation energy, not settled: 1.85 eV with the Fermi level in mid-gap (2.54 eV at the valence-band top and 0.35 eV at the conduction-band bottom), under the conditions of growth that favour the defect most, with chemical potentials, counted from the elements at 0 K, of −1.03 eV for N and −3.82 eV for Se, in equilibrium with N₂ gas at 1000 K and 1 bar and solid Li₃N from the Materials Project. Under the conditions that favour it least, it costs 0.30 eV more.", "At a charge of 0 the defect can capture an electron from the conduction-band bottom, which frees 2.19 eV. Its luminescence isn't settled, since its levels aren't, so these numbers are only for information. The atoms then move, by 1.4 amu^½ Å in mass-weighted distance, and give 0.54 eV to phonons, so the emission peaks at 1.65 eV. Of that relaxation, 0.29 eV is the correction for the cell's size, mostly for the ions' polarisation beyond it. The motion and its forces are only those within the cell. By the forces that set off that motion, the phonons' mean energy is 68 meV, and so the Huang–Rhys factor is 7.9. That makes the band 0.45 eV wide at half its height in the cold, and 0.49 eV at 300 K. The two states' parabolas cross 1.3 eV up, which is the classical barrier to capture without light. Any error in HSE06's gap passes into these energies.", "At a charge of +1 at least one starting structure didn't settle, or rearranged the whole cell, and is left out.", "These further numbers aren't settled. A state at a charge of +1 isn't counted, since the whole cell rearranged. If it is counted, then by r²SCAN's own states, at +1 and −1, without the trapped one, (+1/−1) lies 0.33 eV above the valence-band top."], "on_the_method": {"known_error": "This sort of defect wasn't checked systematically, but donors' levels deeper than 0.1 eV were 0.4 eV from measured ones on average, and anion vacancies' 0.6 eV; formation energies were 0.5 eV off for Schottky and Frenkel pairs, nearly all in halides, and a like calculation of neutral oxygen vacancies was 0.8 eV off."}}, "run_times": {"this_property": ["Our DFT code, r²SCAN single point (22 atoms, 75 k-points): 10 s on 4 vCPUs (Intel Xeon).", "Our DFT code, HSE06 single point with band energies (22 atoms, 75 k-points, bands at 4 k-points): 1.8 min on 16 vCPUs (Intel Xeon).", "Our DFT code, r²SCAN single point with band energies (22 atoms, 75 k-points, bands at 4 k-points): 12 s on 4 vCPUs (Intel Xeon).", "Our DFT code, r²SCAN DFPT Γ-point phonons, permittivity and Born charges with their ground state (22 atoms, 75 k-points, further k-points of its own for the field's response): 41 s on 16 vCPUs (AMD EPYC).", "pydefect, finite-size charge corrections, 16 runs: 2 to 6 s each on 4 vCPUs (AMD EPYC), summing to 57 s.", "Its runs, timed or not, include those on the perfect crystal, and any on an element, but not those behind its hull of competing phases."]}}